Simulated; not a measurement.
{"formula": "YCu3", "space_group": "Pmmn", "property": "Bader charges", "method": {"name": "r²SCAN, with Bader's analysis of the density", "program": "our DFT code", "known_error": "In our tests on over 100 crystals, our DFT code's and VASP's mean charges of an element differed by 0.01 e in the median, and by about 0.3 e at most, in perchlorates, where our DFT code's match a calculation with all the electrons."}, "notes": ["Sites are numbered by element in the order of the structure's list, and are given only where an element's atoms differ by 0.05 e or more.", "A Bader charge is not an oxidation state: in a salt it's usually smaller, and in an alloy it also counts how the atoms share the space.", "Our own script averages the atoms' charges, and gives any maximum of the density on a bond between two like atoms of a non-metal or metalloid to those atoms.", "Electrons between the atoms, as in an electride, count as an atom's unless the density has a maximum there."], "caution": "The crystal's structure or ground state is in some doubt; see the notes after the results.", "structure": {"origin_choice": 2, "cell": {"a": 4.167, "b": 5.867, "c": 5.401}, "sites": [["Y", "2a", 0.25, 0.25, 0.1186], ["Cu", "2b", 0.25, 0.75, 0.286], ["Cu", "4e", 0.25, 0.0357, 0.6238]], "relaxed_in": "r²SCAN", "starting_structure": "a calculated one from the Alexandria database"}, "values": {"mean_charges_e": {"Y": 1.69, "Cu": -0.56}, "charges_of_unlike_sites_e": {"Cu1": -0.62, "Cu2": -0.54}, "mean_basin_volumes_Å3": {"Y": 15.9, "Cu": 16.7}}, "ground_state": {"method": "r²SCAN", "program": "our DFT code", "energy_above_hull_meV_per_atom": 49, "magnetic_order": "none"}, "notes_on_the_results": {"notes": ["The remaining notes are on the crystal's structure and ground state.", "Learned potentials relaxed some other structures of this formula and put them higher, and DFT didn't calculate them, so one may still be lower."]}, "run_times": {"this_property": ["Our DFT code, r²SCAN single point with Bader charges (8 atoms, 672 k-points): 42 s on 4 vCPUs (Intel Xeon)."]}}